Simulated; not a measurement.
{"formula": "Y2NiRhO6", "space_group": "P2_1/c", "property": "relaxed structure and formation energy", "method": {"name": "r²SCAN+U (U = 2.4 eV on Ni)", "program": "dft", "known_error": "On oxides and halides with a U in our tests, it missed measured formation enthalpies by 0.03 eV per atom and volumes by 1% on average. Its competing phases and elements may have used any of our builds. Put on one zero, their energies agreed within 0.13 meV per atom in nine of ten, but about one magnetic run in fifty ended in another state."}, "notes": ["A learned potential took the relaxation's first steps, and DFT finished it. No distortion of lower symmetry was looked for, except any that an order of spins or orbitals brings, so the crystal may be unstable against one.", "The hull is built from a list of measured and predicted phases of these elements, in the same method. Most of those were relaxed by a learned potential and then loosely by DFT, which in a few left the potential's cell as it was.", "The energies of the metals with a U, and of O₂, F₂ and Cl₂, each have a shift that is fitted to measured formation enthalpies.", "A label such as O1 counts that element's sites, in the structure's order.", "The formation energy is relative to hcp Y (ferromagnetic in r²SCAN, unlike the real metal; the moments lower that metal by about 40 meV per Y atom), Ni's fitted energy, fcc Rh and O₂'s fitted energy.", "Our list of phases has no other structure of this formula, so none was compared.", "The calculation leaves out spin–orbit coupling, which is strong on Rh, and can change or remove the moments, and with them the order and any gap.", "r²SCAN+U can choose the wrong magnetic order, or give one to a crystal that really has none."], "caution": "Some of these results are doubtful; see the notes after them.", "structure": {"cell": {"a": 5.267, "b": 5.665, "c": 9.142, "beta": 124.45}, "sites": [["Y", "4e", 0.2217, 0.0787, 0.7476], ["Ni", "2a", 0, 0, 0], ["Rh", "2d", 0.5, 0, 0.5], ["O", "4e", 0.1252, 0.1923, 0.4406], ["O", "4e", 0.2603, 0.7, 0.4396], ["O", "4e", 0.3729, 0.0414, 0.2523]], "relaxed_in": "r²SCAN+U (U = 2.4 eV on Ni)", "before_relaxation": {"source": "a calculated one from the Alexandria database", "space_group": "P2_1/c", "cell": {"a": 5.317, "b": 5.718, "c": 9.302, "beta": 124.62}, "sites": [["Y", "4e", 0.2243, 0.0779, 0.7484], ["Ni", "2a", 0, 0, 0], ["Rh", "2d", 0.5, 0, 0.5], ["O", "4e", 0.1276, 0.1908, 0.4405], ["O", "4e", 0.2563, 0.6974, 0.4377], ["O", "4e", 0.3742, 0.0442, 0.2518]]}}, "values": {"formation_energy_eV_per_atom": -2.549, "energy_above_hull_meV_per_atom": 16, "band_gap_eV": 0.0, "states_at_fermi_level_per_eV_per_atom": 0.14, "unenhanced_sommerfeld_coefficient_mJ_per_K2_per_mol_of_atoms": 0.34, "density_g_per_cm3": 6.43, "volume_Å3_per_atom": 11.25, "magnetic_order": "ferrimagnetic", "kind_of_order_is_decided_in_this_method": false, "net_moment_μB_per_formula_unit": 1.0, "dimensions_of_bonding": 3, "is_polar": false, "nearest_neighbours_Å": {"Rh–O": 1.98, "Ni–O": 2.03, "Y–O": 2.24}, "neighbours": {"Y": "8 O at 2.24 to 2.70 Å [1 more O at 3.21 Å]", "Ni": "6 O (2 at 2.03, 2 at 2.04 and 2 at 2.08 Å) [NiO₆ octahedron]", "Rh": "6 O (2 at 1.98, 2 at 2.00 and 2 at 2.04 Å) [RhO₆ octahedron]", "O1": "1 Rh at 2.04 Å, 1 Ni at 2.04 Å and 3 Y (1 at 2.26, 1 at 2.46 and 1 at 2.63 Å)", "O2": "1 Rh at 2.00 Å, 1 Ni at 2.08 Å and 3 Y (1 at 2.28, 1 at 2.46 and 1 at 2.70 Å)", "O3": "1 Rh at 1.98 Å, 1 Ni at 2.03 Å and 2 Y at 2.24 and 2.29 Å"}, "shortest_distances_of_other_pairs_Å": {"Y–Ni": 3.03, "Y–Rh": 3.06, "Y–Y": 3.69, "Ni–Rh": 3.77}, "lowest_mixture_of_other_formulas": [{"formula": "Y2Rh2O7", "space_group": "Fd-3m", "share_of_atoms": 0.55, "formation_energy_eV_per_atom": -2.414, "structure_is_by_analogy": true}, {"formula": "Y2O3", "space_group": "Ia-3", "share_of_atoms": 0.25, "formation_energy_eV_per_atom": -3.96, "structure_is_from": "the Materials Project"}, {"formula": "NiO", "space_group": "Fm-3m", "share_of_atoms": 0.2, "formation_energy_eV_per_atom": -1.234, "structure_is_from": "the Materials Project"}], "energy_above_that_mixture_meV_per_atom": 16}, "notes_on_the_results": {"notes": ["The states at the Fermi level are averaged over about 0.1 eV. Its bands overlap so little that this average may be what gives it most of them, so they and the Sommerfeld coefficient are only rough.", "Through its 8 O, Y shares faces with 1 Ni and 1 Rh, edges with 4 Y, 2 Ni and 2 Rh, and corners with 6 Y, 1 Ni and 1 Rh. Through its 6 O, Ni shares faces with 2 Y, edges with 4 Y, and corners with 2 Y and 6 Rh. Through its 6 O, Rh shares faces with 2 Y, edges with 4 Y, and corners with 2 Y and 6 Ni.", "The relaxed crystal is itself among the listed phases, one built by analogy with a form of La₂NiRhO₆.", "The magnetic order is undecided, since the lowest states are too close to rank with confidence.", "Against the structure on which the magnetic orders were first compared, the lowest one's relaxation strains the crystal by up to 1.4% and shifts atoms by up to 0.04 Å.", "Occupations of the d shells' natural orbitals, out of 1 for each spin, with U = 2.4 eV on Ni: Ni, majority 1.00, 0.99 × 2, 0.98, 0.97 and minority 0.99 × 3, 0.17, 0.16.", "The electrons with a U may settle in several states, and this is the lowest that a search found in this cell.", "It has no gap, as the valence and conduction bands overlap, by at least 0.13 eV.", "The crystal comes out as a metal with its U, which suits insulators: a U favours moments, and an order of charges or orbitals that would open a gap can be missed."]}, "run_times": {"relaxation_and_ground_state": ["The learned potential PET-OMat, first guess at the structure, which DFT may not use (20 atoms): 8 s on 4 vCPUs (AMD EPYC).", "r²SCAN+U single point, 5 runs (20 atoms): from 15 s (24 k-points, spin-polarised, light settings) to 29 s (48 k-points, spin-polarised) on 4 vCPUs (AMD EPYC), summing to 1.8 min.", "r²SCAN+U single point, 33 runs (spin-polarised): from 12 s (20 atoms, 120 k-points, light settings) to 2.5 min (40 atoms, 240 k-points) on 16 vCPUs (AMD EPYC), summing to 27 min.", "r²SCAN+U search for the lowest filling of the orbitals, 2 runs (20 atoms, 12 k-points, spin-polarised, light settings): 17 to 97 s each on 4 vCPUs (AMD EPYC).", "r²SCAN+U relaxation, 5 runs: from 22 s (20 atoms, 180 k-points, 7 steps) to 5.9 min (40 atoms, 240 k-points, spin-polarised, 5 steps) on 16 vCPUs (AMD EPYC), summing to 10 min.", "r²SCAN+U single point with band energies, 4 runs (20 atoms, 480 k-points, spin-polarised): from 49 s (bands at 34 k-points) to 77 s (bands at 272 k-points) on 16 vCPUs (AMD EPYC), summing to 3.9 min.", "Together these used 11 vCPU-hours."]}}